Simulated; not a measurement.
{"formula": "MgSO4", "space_group": "Cmcm", "property": "point defect", "of": {"defect": "Zn on Mg's site"}, "method": {"name": "r²SCAN supercell at one k-point, searched from several starting structures in PBEsol, corrected for its size, and set against HSE06's band edges", "program": "VASP 6.6.1, with our DFT code for the band edges and the permittivity, and pydefect 0.10.1 for the correction", "known_error": "This sort of defect wasn't checked systematically, but donors' levels deeper than 0.1 eV were 0.4 eV from measured ones on average, and anion vacancies' 0.6 eV; formation energies were 0.5 eV off for Schottky and Frenkel pairs, nearly all in halides, and a like calculation of neutral oxygen vacancies was 0.8 eV off."}, "notes": ["Charges from +2 to −2 were calculated, in a supercell of 96 atoms whose images lie 10.4 Å apart. There, at one mean-value k-point, away from Γ, VASP relaxed 15 defect structures with PBEsol, and then, with r²SCAN, the best at each charge that the defect held. A relaxation stops, often at its first step in the second functional, once it is predicted to gain under 4 meV more in the first or 8 meV in the second, and that gain is counted. One that runs out of steps may have up to 50 meV left. The size correction (after Kumagai and Oba) uses a static permittivity of 5.0 to 8.6 by axis.", "The remaining notes are on the crystal's structure and ground state.", "The gap in r²SCAN is typically 20 to 30% too narrow, by our tests."], "caution": "Some of these results are doubtful; see the notes after them.", "values": {"host_band_gap_eV": 7.79, "stable_charges": [0, -1, -2], "transition_levels": [{"charges": "0/-1", "above_valence_band_eV": 7.04, "below_conduction_band_eV": 0.74}, {"charges": "-1/-2", "above_valence_band_eV": 7.13, "below_conduction_band_eV": 0.66}], "formation_energy_with_fermi_level_at_valence_band_top_eV": {"0": 0.07, "-1": 7.11, "-2": 14.24}, "formation_energy_with_fermi_level_in_mid_gap_eV": 0.07, "growth_for_these_energies": {"favours_the_defect": "most", "chemical_potentials_from_elements_at_0_K_eV": {"Zn": -2.17, "Mg": -5.51}, "in_equilibrium_with": ["solid ZnSO₄ from the Materials Project"]}, "unpaired_electrons": {"0": 0, "-1": 1, "-2": 0}}, "structure": {"cell": {"a": 5.184, "b": 7.899, "c": 6.464}, "sites": [["Mg", "4a", 0, 0, 0], ["S", "4c", 0, 0.351, 0.25], ["O", "8f", 0, 0.2493, 0.0621], ["O", "8g", 0.2346, 0.4622, 0.25]], "relaxed_in": "r²SCAN", "starting_structure": "a measured one from the Crystallography Open Database"}, "ground_state": {"method": "r²SCAN", "program": "our DFT code", "energy_above_hull_meV_per_atom": 0, "magnetic_order": "none"}, "notes_on_the_results": {"notes": ["Aligned by the mean electrostatic potential, HSE06's valence-band top lies 0.87 eV below r²SCAN's, and its conduction-band bottom 0.38 eV above r²SCAN's, whose gap is 6.53 eV with the supercell's settings. Unless it is said below, a deep level stays put while those edges move, so its depth changes by that edge's shift.", "At a charge of 0, it has 6 O at 2.00 to 2.18 Å, where Mg had 6 O at 2.01 to 2.14 Å. At a charge of −1, with one unpaired electron and 63% of the atoms' spin on one Zn, it has 6 O at 2.23 to 2.37 Å, where Mg had 6 O at 2.01 to 2.14 Å. At a charge of −2, it has 6 O at 2.54 to 2.58 Å, where Mg had 6 O at 2.01 to 2.14 Å. At a charge of +1 the defect has the localised hole. 70% of its orbital is on one O, with 15% in all on two more O nearby. The first O's bond to S, of 1.46 Å, lengthens by 0.10 Å, and its bond to Zn, of 2.00 Å, lengthens by 0.26 Å. The O moves 0.18 Å relative to those neighbours.", "The following capture's numbers are only for information, and aren't settled, since the energy of one of its two charges isn't. At a charge of +1 the defect can capture an electron from the conduction-band bottom, which frees 6.90 eV. The atoms then move, by 2.3 amu^½ Å in mass-weighted distance, and give 1.50 eV to phonons, so the emission peaks at 5.40 eV. Of that relaxation, 0.44 eV is the correction for the cell's size, mostly for the ions' polarisation beyond it. The motion and its forces are only those within the cell. By the forces that set off that motion, the phonons' mean energy is 93 meV, and so the Huang–Rhys factor is 16. That makes the band 0.88 eV wide at half its height in the cold, and 0.90 eV at 300 K. The two states' parabolas cross 4.9 eV up, which is the classical barrier to capture without light. Any error in HSE06's gap passes into these energies.", "A hole traps itself beside it by 0.89 eV, and in the perfect crystal by 0.91 eV, so the defect hardly binds it, and the energy and levels at a charge of +1 aren't counted.", "These numbers aren't settled, and are only for information. With the Fermi level at the valence-band top, the formation energy came out at 0.74 eV at a charge of +2 and −0.82 eV at +1. A localised carrier's energy is from an orbital of the distorted cell without it, and moves with its band edge from r²SCAN to HSE06. Counted from the valence-band top, the runs put the level (+1/0) at 0.89 eV.", "O₂ is taken as no richer than at 1000 K and 1 bar, and all else is at 0 K. With the Fermi level less than 0.68 eV below the conduction-band bottom its energy is below zero, so it would form until it had pushed the Fermi level back.", "By this method, the last electron at a charge of −1 and −2 is bound hardly more deeply, if at all, than one that traps itself in the perfect crystal, which gains 1.67 eV with its self-interaction avoided. So it may belong or pass to the host, and those charges may not be stable. The charge −1 is stable by only 0.04 eV, which is within this method's error, so it may not be stable at all. An electron that might trap itself beside it wasn't sought. Only the nearest neighbours are listed, so longer bonds may be left out. HSE06 often makes so wide a gap too narrow, by a few tenths of an eV or, in the widest, by over 2 eV, so levels may lie further from one edge or both than is given, and one just inside the true gap may be missed. The edges' error also passes into the formation energies of charged states, and of those with a shallow or localised carrier."]}, "run_times": {"this_property": ["Our DFT code, r²SCAN single point (12 atoms, 72 k-points): 6 s on 4 vCPUs (AMD EPYC).", "Our DFT code, HSE06 single point with band energies (12 atoms, 48 k-points, bands at 1 k-point): 16 s on 16 vCPUs (AMD EPYC).", "Our DFT code, r²SCAN single point with band energies (12 atoms, 180 k-points, bands at 4 k-points): 10 s on 4 vCPUs (AMD EPYC).", "Our DFT code, r²SCAN DFPT Γ-point phonons, permittivity and Born charges with their ground state (12 atoms, 72 k-points, further k-points of its own for the field's response): 17 s on 16 vCPUs (AMD EPYC).", "pydefect, finite-size charge corrections, 22 runs: 2 to 4 s each on 4 vCPUs, summing to 62 s.", "Its runs, timed or not, include those on the perfect crystal, and any on an element, but not those behind its hull of competing phases."]}}